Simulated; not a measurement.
{"formula": "La3MgGa2", "space_group": "P-3m1", "property": "plasma frequency and Fermi velocity", "method": {"name": "r²SCAN", "program": "The DFT code and BoltzTraP2 26.3.1", "known_error": "In our tests on 28 metals, its plasma frequencies missed the measured ones by 13% in the median and were mostly too high, most of all in the magnets Fe and FeSn, at 1.7 and 2.6 times the measured."}, "notes": ["BoltzTraP2 interpolated the bands from 449 irreducible k-points. The sums over the Fermi surface are at 300 K, without spin–orbit coupling. The plasma frequency is Drude's, unscreened. All electrons are taken to have one mean free path λ, which isn't calculated. Correlations that make electrons heavier are left out."], "values": {"plasma_frequency_eV": 2.23, "rms_fermi_velocity_1e5_m_per_s": 2.85, "resistivity_times_mean_free_path_1e-16_ohm_m2": 35.1, "lowest_plasma_frequency_eV": 2.02, "highest_plasma_frequency_eV": 2.33, "resistivity_times_mean_free_path_along_best_axis_1e-16_ohm_m2": 34.1, "resistivity_times_mean_free_path_along_worst_axis_1e-16_ohm_m2": 35.6}, "structure": {"cell": {"a": 5.408, "c": 13.325}, "sites": [["La", "2c", 0, 0, 0.2362], ["La", "2d", "1/3", "2/3", 0.0676], ["La", "2d", "1/3", "2/3", 0.5796], ["Mg", "2d", "1/3", "2/3", 0.3247], ["Ga", "1a", 0, 0, 0], ["Ga", "1b", 0, 0, 0.5], ["Ga", "2d", "1/3", "2/3", 0.818]], "relaxed_in": "r²SCAN", "starting_structure": "a calculated one from the Alexandria database"}, "ground_state": {"method": "r²SCAN", "program": "dft", "energy_above_hull_meV_per_atom": 61, "magnetic_order": "none"}, "notes_on_the_results": {"notes": ["The plasma frequency is 2.33 eV in the ab plane and 2.02 along c, with a root mean square of 2.23. On their own k-mesh, these sums have 0.66 states per eV and atom at the Fermi level.", "The resistivity times λ is 35.6 × 10⁻¹⁶ Ω m² in the ab plane and 34.1 along c, with a harmonic mean of 35.1."]}, "run_times": {"this_property": ["r²SCAN single point with band energies (12 atoms, 144 k-points, bands at 31 k-points): 31 s on 4 vCPUs (Intel Xeon).", "r²SCAN single point with band energies, 6 runs (12 atoms, 144 k-points): from 8 s (bands at 69 k-points) to 1.8 min (bands at 320 k-points) on 16 vCPUs, summing to 4.3 min.", "BoltzTraP2, band interpolation and Boltzmann transport, 4 runs (12 atoms, 8 bands): from 3 s (31 irreducible k-points) to 7 s (449 irreducible k-points) on 4 vCPUs (AMD EPYC), summing to 18 s.", "Together these used 72 vCPU-minutes."]}}